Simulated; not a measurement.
{"formula": "BaCuSF", "space_group": "P4/nmm", "property": "orbital make-up of the electronic states", "method": {"name": "r²SCAN, with Löwdin's projections of the states", "program": "our DFT code", "known_error": "In our tests on 61 crystals, our DFT code and VASP agreed within 0.05 eV on a centre and 1 point on a share nine times in ten, but another choice of orbitals often changes a share by 10 to 60% of itself, and typically moves a centre by 0.1 eV, or by 0.3 for an early metal's d and 0.7 for a metal's p."}, "notes": ["Our DFT code projects the states on free atoms' orbitals, made orthogonal by Löwdin's method, and our own script averages over energy, so counts and shares are approximate.", "A shell's centre is the mean energy of the middle 80% of its filled states, over all its element's atoms, and its marks are the means around their 10% and 90% points. Its count includes its share of the bonds, so a formally empty shell has one too.", "What a shell has below the lowest energy that is counted, as in the 2s bands of N, O and F, is left out, so its count can be short.", "Energies are from the valence-band top, and states are counted down to −12 eV, or −17 for Ba 5p. A shell may have gaps between its marks, so its centre is a mean and needn't be a level. Weight in a distant band can pull a mark far out, and the centre too.", "The shares of the highest filled and the lowest empty state are means over any states that are degenerate with them. Those within 0.3 eV can differ, since a flatter band nearby can outweigh that state.", "The rest of the states lies in shells that aren't named, such as most elements' outer s, or in no orbital, as between the atoms. At the lowest empty state it is so large that the named shells are a poor description. Most metals' empty p shells aren't projected on, so their neighbours' counts and shares take in part of that weight.", "The empty d shell of Ba is projected on for the shares, and not for the counts.", "The d shell of Ba is wide enough to take in part of the neighbours' states, so its weight in the filled states can be too high.", "These states are calculated without spin–orbit coupling, which would split Ba 5p.", "The remaining notes are on the crystal's structure and ground state.", "r²SCAN puts Cu's and Ag's filled d levels too high, so such a compound's gap is typically 0.6 to 1.1 eV too narrow, and can close."], "values": {"filled_shells": {"Ba 5p": {"electrons_per_atom": 5.9, "centre_eV": -12.89, "lower_mark_eV": -13.6, "upper_mark_eV": -11.6}, "Cu 3d": {"electrons_per_atom": 9.8, "centre_eV": -1.88, "lower_mark_eV": -3.6, "upper_mark_eV": -0.7}, "S 3p": {"electrons_per_atom": 5.1, "centre_eV": -3.6, "lower_mark_eV": -5.3, "upper_mark_eV": -0.6}, "F 2p": {"electrons_per_atom": 5.6, "centre_eV": -5.51, "lower_mark_eV": -6.0, "upper_mark_eV": -5.0}}, "shares_within_0.3_eV_of_the_valence_band_top_percent": {"Cu 3d": 51, "S 3p": 43, "Ba 5d": 3, "the rest": 2}, "shares_within_0.3_eV_of_the_conduction_band_bottom_percent": {"Ba 5d": 56, "Cu 3d": 6, "S 3p": 1, "the rest": 37}, "shares_of_the_highest_filled_state_percent": {"Cu 3d": 49, "S 3p": 48, "Ba 5d": 1, "the rest": 1}, "shares_of_the_lowest_empty_state_percent": {"Ba 5d": 53, "Cu 3d": 7, "the rest": 40}}, "structure": {"origin_choice": 2, "cell": {"a": 4.091, "c": 9.074}, "sites": [["Ba", "2c", 0.25, 0.25, 0.3209], ["Cu", "2a", 0.75, 0.25, 0], ["S", "2c", 0.25, 0.25, 0.8568], ["F", "2b", 0.75, 0.25, 0.5]], "relaxed_in": "r²SCAN", "starting_structure": "a calculated one from the Materials Project"}, "ground_state": {"method": "r²SCAN", "program": "our DFT code", "energy_above_hull_meV_per_atom": 0, "magnetic_order": "none"}, "notes_on_the_results": {"notes": ["The highest energy at which Ba 5p holds most of the states is −12.25 eV, and the next band begins 6.00 eV above that."]}, "run_times": {"this_property": ["Our DFT code, r²SCAN single point with density of states, 2 runs (8 atoms, 108 k-points, 1,176-point k-mesh for the density of states): 6 to 8 s each on 16 vCPUs (AMD EPYC).", "Of these, the runs added for the analysis of the shells used 2.1 vCPU-minutes.", "Of these, the runs added for the analysis of the band edges used 96 vCPU-seconds."]}}